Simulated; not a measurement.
{"material": "amorphous In₈₅Si₁₅ oxide", "family": "amorphous oxide semiconductors", "design": {"base": "In", "second": "Si", "second_percent": 15, "third": null, "third_percent": 0, "fourth": null, "fourth_percent": 0}, "nominal_atomic_percent": {"In": 33.01, "O": 61.17, "Si": 5.83}, "method": "One cell of this glass, which learned potentials quenched from the melt and DFT then relaxed. One cell's values scatter about the glass's. Springs kept the hot anions from pairing. So fast a quench leaves more disorder than a real glass has, and the composition may really crystallise or unmix. VASP then calculated the cells in r²SCAN+rVV10 at one k-point, without spin. A learned potential proposes how the ions follow a strain or a field, and directions in which it slides are pinned. That can leave one cell's modulus a fifth too high. The moduli are Voigt's averages, an upper bound. Neighbours are counted within 1.32 times the cation's usual distance to its three nearest anions, and their means are over the cations. The mean bond length averages each kind of bond's median. The formation energy is from the elements' crystals and molecules, with no correction. The electrons' responses are plain r²SCAN's. The spectrum is of independent electrons on a finer mesh, with the empty bands raised by HSE06's shift. Tauc's line is fitted where α is 30,000 to 200,000 per cm, and no gap is given where it ends well below the cells' lowest transitions. The index is at 633 nm, from ε∞ in a finite field, with that spectrum's dispersion.", "check_against_measurements": {"summary": "Against measurements on dense films and bulk glasses of oxides and oxynitrides, this method's mean error, and its root-mean-square error in a change, were: density 1% low and 5% (45 cases); Young's modulus 18% low and 21% (29 cases); index 1% high and 3% (34 cases); dielectric constant κ 3% low and 37% (76 cases); Tauc gap 13% low and 23% (31 cases, and 1 with no value). Over amorphous materials of all sorts, they were 1% high and 2% for 50 bond lengths, and 1% high and 13% for 53 coordination numbers. No formation energy or thermal conductivity was compared.", "properties": {"density": {"bar": "met", "least_change_taken_as_resolved": "12%"}, "Young's modulus": {"bar": "missed, with an error in a change of 21% (23% among films), against a bar of 11% and 64% for predicting no change", "least_change_taken_as_resolved": "26%"}, "refractive index": {"bar": "missed, with an error in a change of 4.1% among films, against a bar of 3.5% and 19% for predicting no change", "least_change_taken_as_resolved": "7%"}, "dielectric constant κ": {"bar": "missed, with an error in a change of 37% (45% among films), against a bar of 15% and 90% for predicting no change", "least_change_taken_as_resolved": "57%"}, "mean bond length": {"bar": "missed, with an error in a change of 2.7% among films, against a bar of 2% and 22% for predicting no change", "least_change_taken_as_resolved": "4%"}, "mean coordination number": {"bar": "missed, with an error in a change of 13% (15% among films), against a bar of 10% and 69% for predicting no change", "least_change_taken_as_resolved": "17%"}}}, "atoms_in_the_cell": {"In": 34, "O": 63, "Si": 6}, "density_g_per_cm3": 6.046, "youngs_modulus_gpa": 92.371, "mean_coordination": 5.35, "mean_bond_length_angstrom": 2.098, "formation_energy_ev_per_atom": -1.96, "bulk_modulus_gpa": 94.101, "shear_modulus_gpa": 34.56, "failures": [], "structure_from_the_learned_potential": {"cubic_cell_side_angstrom": 11.196, "positions_angstrom": {"In": [[5.972, 10.358, 11.164], [3.365, 5.732, 8.168], [4.999, 5.379, 3.356], [8.966, 2.884, 7.497], [1.995, 7.068, 10.988], [0.375, 4.173, 6.866], [2.869, 2.393, 2.901], [7.708, 10.923, 6.909], [1.996, 2.233, 8.918], [6.681, 2.306, 5.292], [10.269, 3.768, 3.932], [11.028, 9.736, 6.054], [9.384, 9.995, 0.565], [6.617, 2.597, 2.252], [1.89, 10.658, 0.161], [3.849, 0.076, 6.019], [4.651, 7.668, 5.859], [0.493, 10.206, 2.953], [6.89, 7.643, 1.548], [7.337, 7.587, 9.395], [10.026, 7.34, 3.261], [10.646, 0.475, 8.907], [5.183, 5.319, 11.086], [5.126, 2.14, 8.368], [11.168, 2.299, 0.849], [1.544, 6.904, 5.203], [1.078, 1.333, 5.61], [3.583, 8.383, 2.574], [9.266, 6.136, 6.876], [6.088, 10.296, 3.656], [8.297, 4.728, 1.079], [1.445, 5.156, 2.124], [11.19, 4.742, 10.011], [2.239, 9.498, 8.27]], "O": [[2.238, 8.941, 10.261], [10.338, 8.937, 2.024], [9.39, 4.238, 5.835], [0.37, 8.64, 7.838], [4.691, 2.004, 1.539], [1.483, 0.145, 9.332], [10.356, 9.629, 9.943], [2.853, 1.121, 4.459], [5.77, 0.849, 6.563], [10.214, 4.25, 0.572], [4.033, 0.032, 11.025], [0.18, 6.199, 6.533], [8.42, 1.507, 6.081], [2.347, 10.043, 2.127], [0.078, 1.994, 7.411], [0.045, 7.007, 9.958], [6.694, 0.997, 3.593], [2.277, 1.588, 0.901], [9.201, 7.689, 8.428], [5.742, 3.58, 4.057], [4.894, 5.389, 6.738], [7.574, 2.866, 0.166], [7.65, 8.791, 3.239], [8.918, 7.456, 5.191], [0.39, 8.497, 4.471], [7.379, 5.869, 7.861], [5.411, 9.511, 1.847], [8.789, 1.551, 9.255], [0.846, 3.319, 5.085], [5.306, 8.749, 10.015], [8.629, 3.318, 2.764], [7.101, 6.201, 10.928], [6.225, 1.174, 9.819], [3.76, 2.527, 10.127], [4.943, 6.862, 1.812], [3.758, 6.372, 10.063], [6.275, 7.005, 4.66], [7.087, 9.429, 5.568], [6.731, 3.388, 7.239], [9.954, 4.543, 8.353], [7.699, 8.853, 0.032], [0.09, 5.72, 3.642], [0.218, 2.452, 10.015], [3.238, 4.384, 2.795], [10.981, 0.082, 4.536], [1.789, 10.621, 6.482], [7.868, 0.292, 0.33], [5.66, 7.882, 7.671], [8.467, 6.432, 2.25], [0.715, 3.077, 2.57], [6.109, 4.549, 1.578], [1.94, 7.227, 1.847], [2.82, 7.451, 6.99], [9.715, 10.599, 7.352], [6.901, 9.982, 8.549], [11.051, 0.174, 1.018], [5.359, 4.399, 9.061], [3.33, 1.837, 7.363], [3.429, 6.9, 4.262], [4.205, 10.114, 7.879], [1.627, 5.0, 0.074], [4.393, 9.571, 4.715], [1.794, 4.373, 8.408]], "Si": [[7.493, 8.09, 4.719], [3.811, 1.582, 0.252], [5.438, 9.259, 8.478], [10.6, 8.238, 9.086], [7.668, 1.545, 10.466], [6.129, 4.871, 7.683]]}}, "structure_relaxed_by_dft": {"cubic_cell_side_angstrom": 11.174, "positions_angstrom": {"In": [[5.952, 10.345, 11.171], [3.369, 5.739, 8.153], [4.988, 5.358, 3.36], [8.964, 2.873, 7.49], [2.002, 7.057, 10.983], [0.387, 4.163, 6.854], [2.853, 2.392, 2.91], [7.684, 10.903, 6.917], [1.994, 2.228, 8.888], [6.705, 2.307, 5.272], [10.24, 3.76, 3.923], [10.975, 9.683, 6.034], [9.353, 9.987, 0.576], [6.611, 2.588, 2.236], [1.889, 10.637, 0.145], [3.826, 0.081, 6.001], [4.654, 7.653, 5.847], [0.497, 10.19, 2.943], [6.874, 7.629, 1.556], [7.323, 7.587, 9.38], [10.017, 7.33, 3.241], [10.632, 0.453, 8.89], [5.166, 5.299, 11.063], [5.119, 2.142, 8.332], [11.155, 2.298, 0.843], [1.543, 6.876, 5.185], [1.029, 1.308, 5.587], [3.579, 8.372, 2.585], [9.252, 6.124, 6.868], [6.084, 10.283, 3.672], [8.284, 4.73, 1.052], [1.427, 5.143, 2.124], [0.018, 4.732, 9.989], [2.236, 9.454, 8.231]], "O": [[2.209, 8.917, 10.228], [10.347, 8.907, 1.988], [9.342, 4.231, 5.809], [0.361, 8.612, 7.824], [4.683, 2.006, 1.541], [1.498, 0.144, 9.299], [10.34, 9.61, 9.94], [2.806, 1.079, 4.43], [5.759, 0.843, 6.526], [10.213, 4.259, 0.578], [4.025, 0.042, 11.005], [0.186, 6.185, 6.526], [8.419, 1.494, 6.077], [2.347, 10.024, 2.108], [0.066, 1.987, 7.396], [0.044, 6.985, 9.961], [6.736, 0.988, 3.572], [2.261, 1.599, 0.894], [9.182, 7.667, 8.427], [5.712, 3.55, 4.054], [4.879, 5.375, 6.692], [7.557, 2.886, 0.126], [7.671, 8.79, 3.24], [8.935, 7.471, 5.197], [0.409, 8.477, 4.445], [7.358, 5.877, 7.83], [5.405, 9.5, 1.866], [8.781, 1.528, 9.233], [0.85, 3.305, 5.075], [5.258, 8.754, 10.029], [8.604, 3.312, 2.744], [7.086, 6.188, 10.898], [6.22, 1.157, 9.764], [3.762, 2.533, 10.099], [4.93, 6.852, 1.82], [3.758, 6.376, 10.051], [6.289, 6.988, 4.646], [7.055, 9.404, 5.577], [6.723, 3.379, 7.226], [9.936, 4.538, 8.342], [7.681, 8.842, 0.04], [0.082, 5.702, 3.65], [0.216, 2.454, 9.989], [3.223, 4.378, 2.805], [10.901, 0.063, 4.517], [1.768, 10.589, 6.451], [7.839, 0.313, 0.346], [5.593, 7.839, 7.695], [8.454, 6.414, 2.25], [0.704, 3.066, 2.578], [6.096, 4.539, 1.573], [1.928, 7.215, 1.866], [2.812, 7.462, 6.984], [9.687, 10.56, 7.344], [6.897, 9.906, 8.536], [11.019, 0.18, 1.005], [5.332, 4.412, 9.026], [3.327, 1.847, 7.324], [3.434, 6.866, 4.265], [4.199, 10.12, 7.867], [1.656, 4.98, 0.078], [4.371, 9.541, 4.696], [1.806, 4.369, 8.39]], "Si": [[7.499, 8.082, 4.717], [3.795, 1.594, 0.252], [5.402, 9.235, 8.486], [10.581, 8.217, 9.084], [7.651, 1.545, 10.432], [6.117, 4.869, 7.647]]}}, "run_times": ["melt and quench on the learned potential PET-MAD-S 1.6, 6 runs (103 atoms): 5,800 to 7,606 s each on 4 vCPUs (Intel Xeon).", "r²SCAN+rVV10 relaxation in VASP, 6 runs (103 atoms): 515 to 3,042 s each on 16 vCPUs (AMD EPYC, Intel Xeon).", "r²SCAN response to a field in VASP, 4 runs (103 atoms): 1,287 to 2,724 s each on 16 vCPUs (AMD EPYC, Intel Xeon).", "r²SCAN+rVV10 force constants in VASP, 4 runs (103 atoms): 900 to 1,354 s each on 16 vCPUs (AMD EPYC, Intel Xeon).", "r²SCAN+rVV10 elastic constants in VASP, 6 runs (103 atoms): 1,379 to 2,496 s each on 16 vCPUs (AMD EPYC, Intel Xeon).", "HSE06 levels in VASP, 4 runs (103 atoms): 178 to 435 s each on 16 vCPUs (Intel Xeon).", "r²SCAN optical spectrum in VASP, 4 runs (103 atoms): 1,022 to 2,203 s each on 16 vCPUs (AMD EPYC, Intel Xeon)."]}